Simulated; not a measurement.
{"formula": "UIrGe", "space_group": "Pnma", "property": "orbital make-up of the electronic states", "method": {"name": "r²SCAN, with Löwdin's projections of the states", "program": "our DFT code", "known_error": "In our tests on 61 crystals, our DFT code and VASP agreed within 0.05 eV on a centre and 1 point on a share nine times in ten, but another choice of orbitals often changes a share by 10 to 60% of itself, and typically moves a centre by 0.1 eV, or by 0.3 for an early metal's d and 0.7 for a metal's p."}, "notes": ["Our DFT code projects the states on free atoms' orbitals, made orthogonal by Löwdin's method, and our own script averages over energy, so counts and shares are approximate.", "A shell's centre is the mean energy of the middle 80% of its filled states, over all its element's atoms, and its marks are the means around their 10% and 90% points. Its count includes its share of the bonds, so a formally empty shell has one too.", "Energies are from the Fermi level, and states are counted down to −12 eV, or −17 for U 6d, Ge 4s and Ge 4p. A shell may have gaps between its marks, so its centre is a mean and needn't be a level. Weight in a distant band can pull a mark far out, and the centre too.", "In reality the 5f states of U are much changed by spin–orbit coupling and by correlation, which are left out, so their figures are only a rough guide.", "Densities of states are of both spins, and are converged to about 5%, except beside narrow peaks and in dips. Those at the Fermi level are averaged over about 0.1 eV, so beside a steep edge they take in its tail.", "The rest of the states lies in shells that aren't named, such as most elements' outer s, or in no orbital, as between the atoms. Most metals' empty p shells aren't projected on, so their neighbours' counts and shares take in part of that weight.", "The d shell of U is wide enough to take in part of the neighbours' states, so its weight in the filled states and at the Fermi level can be too high.", "These states are calculated without spin–orbit coupling, which would split Ir 5d.", "The remaining notes are on the crystal's structure and ground state.", "A partly filled 5f shell has several states in r²SCAN, and a calculation can end in one that is up to 0.1 eV per atom above the lowest, with another gap and another ranking of the magnetic orders. In our tests, r²SCAN's volumes for metals with moments on uranium ran from 4% too small to 7% too large.", "DFT can miss strong correlation in the 5f bands of uranium, so the real states at the Fermi level may be quite different.", "r²SCAN can give a metal moments that are too large, or that the real one lacks, and can choose the wrong order."], "caution": "The crystal's structure or ground state is in some doubt; see the notes after the results.", "values": {"filled_shells": {"U 6d": {"electrons_per_atom": 2.8, "centre_eV": -3.39, "lower_mark_eV": -8.1, "upper_mark_eV": -0.7}, "U 5f": {"electrons_per_atom": 2.9, "centre_eV": -0.99, "lower_mark_eV": -3.1, "upper_mark_eV": -0.3}, "Ir 5d": {"electrons_per_atom": 7.8, "centre_eV": -3.25, "lower_mark_eV": -4.9, "upper_mark_eV": -1.6}, "Ge 4s": {"electrons_per_atom": 1.3, "centre_eV": -9.31, "lower_mark_eV": -10.3, "upper_mark_eV": -4.2}, "Ge 4p": {"electrons_per_atom": 2.6, "centre_eV": -3.55, "lower_mark_eV": -5.7, "upper_mark_eV": -0.7}}, "states_at_the_fermi_level_per_eV_per_atom": 0.49, "mean_states_per_eV_per_atom_in_ranges_from_the_fermi_level": {"−1.5 to 0 eV": 0.99, "−0.3 to 0 eV": 0.66, "0 to 0.3 eV": 0.81, "0 to 1.5 eV": 1.59}, "shares_at_the_fermi_level_percent": {"U 5f": 55, "U 6d": 15, "Ir 5d": 14, "Ge 4p": 12, "Ge 4s": 1, "the rest": 4}, "states_at_the_fermi_level_per_eV_per_atom_of_its_element": {"U 6d": 0.22, "U 5f": 0.81, "Ir 5d": 0.2, "Ge 4s": 0.012, "Ge 4p": 0.17}}, "structure": {"cell": {"a": 6.959, "b": 4.342, "c": 7.558}, "sites": [["U", "4c", 0.0116, 0.25, 0.2075], ["Ir", "4c", 0.2759, 0.25, 0.9118], ["Ge", "4c", 0.1803, 0.25, 0.584]], "relaxed_in": "r²SCAN", "starting_structure": "a calculated one from the Materials Project"}, "ground_state": {"method": "r²SCAN", "program": "our DFT code", "energy_above_hull_meV_per_atom": 0, "magnetic_order": "antiferromagnetic"}, "notes_on_the_results": {"notes": ["Within 1.5 eV of the Fermi level the density of states, per eV and atom and averaged over about 0.1 eV, is highest (2.63) at +1.15 eV. Within 1.5 eV of the Fermi level it is lowest (0.48) at −0.05 eV.", "The remaining notes are on the crystal's structure and ground state.", "Learned potentials relaxed some other structures of this formula and put them higher, and DFT didn't calculate them, so one may still be lower.", "The ground state's moments on uranium are the spins alone, without the orbital moments that spin–orbit coupling brings. The real moments on uranium, and their order, may be quite different, and in many such metals they vanish.", "In its magnetic order, a distortion shifts atoms by up to 0.01 Å, which is averaged out in the structure that is given."]}, "run_times": {"this_property": ["Our DFT code, r²SCAN single point with density of states (24 atoms, 100 k-points, 720-point k-mesh for the density of states, spin-polarised): 6.3 min on 16 vCPUs (AMD EPYC)."]}}